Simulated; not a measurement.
{"formula": "Sr2Pd3Ga4Si", "space_group": "P-4m2", "property": "relaxed structure and formation energy", "method": {"name": "r²SCAN", "program": "dft", "known_error": "On alloys and other crystals with few anions or none in our tests, it missed measured formation enthalpies by 0.05 eV per atom and volumes by 1.5% on average. Its competing phases and elements may have used any of our builds. Put on one zero, their energies agreed within 0.13 meV per atom in nine of ten, but about one magnetic run in fifty ended in another state."}, "notes": ["A learned potential took the relaxation's first steps, and DFT finished it. No distortion of lower symmetry was looked for, except any that an order of spins or orbitals brings, so the crystal may be unstable against one.", "The hull is built from a list of measured and predicted phases of these elements, in the same method. Most of those were relaxed by a learned potential and then loosely by DFT, which in a few left the potential's cell as it was.", "In our tests the cohesive energies of 22 transition metals missed by 0.4 eV per atom on average, and a compound carries its elements' errors in proportion.", "The states at the Fermi level are averaged over about 0.1 eV.", "A label such as Pd1 counts that element's sites, in the structure's order.", "Our list of phases has no other structure of this formula, so none was compared."], "values": {"formation_energy_eV_per_atom": -0.644, "energy_above_hull_meV_per_atom": 69, "cohesive_energy_eV_per_atom": 3.84, "band_gap_eV": 0.0, "states_at_fermi_level_per_eV_per_atom": 0.46, "unenhanced_sommerfeld_coefficient_mJ_per_K2_per_mol_of_atoms": 1.09, "density_g_per_cm3": 6.72, "volume_Å3_per_atom": 19.81, "magnetic_order": "none", "dimensions_of_bonding": 3, "is_polar": false, "nearest_neighbours_Å": {"Pd–Ga": 2.55, "Ga–Si": 2.58, "Sr–Ga": 3.29}, "neighbours": {"Sr": "8 Ga (4 at 3.29 and 4 at 3.44 Å), 6 Pd (4 at 3.31 and 2 at 3.43 Å) and 2 Si at 3.43 Å", "Pd1": "4 Ga at 2.58 Å, 4 Si at 3.04 Å and 4 Sr at 3.43 Å [distorted cuboctahedron]", "Pd2": "5 Ga (4 at 2.55 and 1 at 2.56 Å) and 4 Sr at 3.31 Å", "Ga1 and Ga2": "4 Pd at 2.55 Å, 4 Ga at 3.04 Å and 4 Sr at 3.44 Å [distorted cuboctahedron]", "Ga3": "3 Pd (1 at 2.56 and 2 at 2.58 Å), 2 Si at 2.58 Å and 4 Sr at 3.29 Å", "Si": "4 Ga at 2.58 Å, 4 Pd at 3.04 Å and 4 Sr at 3.43 Å [distorted cuboctahedron]"}, "lowest_mixture_of_other_formulas": [{"formula": "SrPdGa3", "space_group": "Cmcm", "share_of_atoms": 0.571, "formation_energy_eV_per_atom": -0.659, "structure_is_from": "the Materials Project"}, {"formula": "SrPd2Si2", "space_group": "I4/mmm", "share_of_atoms": 0.214, "formation_energy_eV_per_atom": -0.763, "structure_is_from": "the Materials Project"}, {"formula": "SrPd3Ga2", "space_group": "P6/mmm", "share_of_atoms": 0.171, "formation_energy_eV_per_atom": -0.812, "structure_is_from": "OQMD"}, {"formula": "SrPdSi", "space_group": "P2_13", "share_of_atoms": 0.043, "formation_energy_eV_per_atom": -0.807, "structure_is_from": "the Materials Project"}], "energy_above_that_mixture_meV_per_atom": 69}, "structure": {"cell": {"a": 4.304, "c": 10.695}, "sites": [["Sr", "2g", 0, 0.5, 0.2493], ["Pd", "1a", 0, 0, 0], ["Pd", "2g", 0, 0.5, 0.6279], ["Ga", "1c", 0.5, 0.5, 0.5], ["Ga", "1d", 0, 0, 0.5], ["Ga", "2g", 0, 0.5, 0.8672], ["Si", "1b", 0.5, 0.5, 0]], "relaxed_in": "r²SCAN", "before_relaxation": {"source": "a calculated one from the Alexandria database", "space_group": "P-4m2", "cell": {"a": 4.32, "c": 10.873}, "sites": [["Sr", "2g", 0, 0.5, 0.2488], ["Pd", "1a", 0, 0, 0], ["Pd", "2g", 0, 0.5, 0.6298], ["Ga", "1c", 0.5, 0.5, 0.5], ["Ga", "1d", 0, 0, 0.5], ["Ga", "2g", 0, 0.5, 0.8666], ["Si", "1b", 0.5, 0.5, 0]]}}, "notes_on_the_results": {"notes": ["The formation energy is relative to fcc Sr (ferromagnetic in r²SCAN, unlike the real metal; the moments lower that metal by about 8 meV per Sr atom), fcc Pd (ferromagnetic in r²SCAN, unlike the real metal; the moments lower that metal by about 10 meV per Pd atom), α-Ga and diamond Si.", "No lower state came from starting with parallel or opposed spins."]}, "run_times": {"relaxation_and_ground_state": ["The learned potential PET-MAD, first guess at the structure, which DFT may not use (10 atoms): 12 s on 4 vCPUs (Intel Xeon).", "r²SCAN single point, 9 runs (10 atoms): from 13 s (192 k-points, light settings) to 49 s (192 k-points, spin-polarised, light settings) on 4 vCPUs (Intel Xeon), summing to 4.2 min.", "r²SCAN single point, 3 runs (20 atoms, spin-polarised, light settings): from 8 s to 23 s (both of those: 98 k-points) on 16 vCPUs, summing to 42 s.", "r²SCAN relaxation, 2 runs (10 atoms): 9 s (432 k-points, 5 steps) and 12 s (196 k-points, 6 steps) on 16 vCPUs.", "r²SCAN single point with band energies (10 atoms, 256 k-points, bands at 130 k-points): 9 s on 16 vCPUs (AMD EPYC).", "Together these used 37 vCPU-minutes."]}}